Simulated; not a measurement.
{"formula": "Co6BP", "space_group": "C2", "property": "relaxed structure and formation energy", "method": {"name": "r²SCAN", "program": "dft", "known_error": "On magnetic metals in our tests, it missed measured formation enthalpies by 0.08 eV per atom and volumes by 2% on average. Its competing phases and elements may have used any of our builds. Put on one zero, their energies agreed within 0.13 meV per atom in nine of ten, but about one magnetic run in fifty ended in another state."}, "notes": ["A learned potential took the relaxation's first steps, and DFT finished it. No distortion of lower symmetry was looked for, except any that an order of spins or orbitals brings, so the crystal may be unstable against one.", "The hull is built from a list of measured and predicted phases of these elements, in the same method. Most of those were relaxed by a learned potential and then loosely by DFT, which in a few left the potential's cell as it was.", "In our tests the cohesive energies of 22 transition metals missed by 0.4 eV per atom on average, and a compound carries its elements' errors in proportion.", "The states at the Fermi level are averaged over about 0.1 eV.", "A label such as Co1 counts that element's sites, in the structure's order.", "Our list of phases has no other structure of this formula, so none was compared.", "The relaxed crystal is itself among the listed phases, one from the Materials Project.", "r²SCAN puts the magnetic metals Cr, Fe and Co too low in energy beside many of their compounds, so one that has been made can seem unstable, most of all where that element is among its competing phases. In our tests, the formation energies of CoSb, Co₂P, Zr₂Co, HfCo₂, FeGe, FeSi and Cr₃Si lay about 0.1 to 0.2 eV per atom above measured ones, but those of Pt's alloys with Cr or Fe (CrPt₃, FePt, FePt₃ and Fe₃Pt) lay about as far below.", "r²SCAN can give a metal moments that are too large, or that the real one lacks, and can choose the wrong order."], "values": {"formation_energy_eV_per_atom": -0.17, "energy_above_hull_meV_per_atom": 72, "cohesive_energy_eV_per_atom": 4.91, "band_gap_eV": 0.0, "states_at_fermi_level_per_eV_per_atom": 0.58, "unenhanced_sommerfeld_coefficient_mJ_per_K2_per_mol_of_atoms": 1.38, "density_g_per_cm3": 8.28, "volume_Å3_per_atom": 9.91, "magnetic_order": "ferromagnetic", "kind_of_order_is_decided_in_this_method": true, "net_moment_μB_per_formula_unit": 8.22, "dimensions_of_bonding": 3, "is_polar": true, "nearest_neighbours_Å": {"Co–B": 2.08, "Co–P": 2.19}, "neighbours": {"Co1": "2 B at 2.18 and 2.24 Å, 2 P at 2.23 and 2.29 Å and 9 Co at 2.37 to 2.76 Å", "Co2 and Co3": "1 B at 2.10 to 2.12 Å, 1 P at 2.25 to 2.33 Å and 12 Co at 2.31 to 2.88 Å", "Co4": "2 B at 2.13 and 2.16 Å, 2 P at 2.22 and 2.27 Å and 11 Co at 2.47 to 2.89 Å", "Co5": "1 B at 2.11 Å, 2 P at 2.19 and 2.29 Å and 10 Co at 2.40 to 2.67 Å", "Co6": "2 B at 2.08 and 2.66 Å, 1 P at 2.23 Å and 9 Co at 2.37 to 2.67 Å", "B": "9 Co (8 at 2.08 to 2.24 and 1 at 2.66 Å)", "P": "9 Co at 2.19 to 2.33 Å"}, "lowest_mixture_of_other_formulas": [{"formula": "Co2P", "space_group": "Fm-3m", "share_of_atoms": 0.375, "formation_energy_eV_per_atom": -0.455, "structure_is_by_analogy": true}, {"formula": "Co", "share_of_atoms": 0.375}, {"formula": "CoB", "space_group": "Pnma", "share_of_atoms": 0.25, "formation_energy_eV_per_atom": -0.287, "structure_is_from": "the Materials Project"}], "energy_above_that_mixture_meV_per_atom": 72}, "structure": {"cell": {"a": 12.041, "b": 4.278, "c": 8.339, "beta": 132.4}, "sites": [["Co", "4c", 0.0292, 0, 0.3856], ["Co", "4c", 0.0797, 0.2333, 0.9683], ["Co", "4c", 0.1, 0.7709, 0.1928], ["Co", "4c", 0.1383, 0.4789, 0.6492], ["Co", "4c", 0.1717, 0.7484, 0.952], ["Co", "4c", 0.208, 0.2744, 0.4025], ["B", "4c", 0.0222, 0.5077, 0.3133], ["P", "4c", 0.2105, 0.9846, 0.7474]], "relaxed_in": "r²SCAN", "before_relaxation": {"source": "a calculated one from the Materials Project", "space_group": "C2", "cell": {"a": 12.034, "b": 4.251, "c": 8.381, "beta": 131.95}, "sites": [["Co", "4c", 0.0304, 0, 0.3868], ["Co", "4c", 0.0732, 0.2515, 0.9566], ["Co", "4c", 0.0995, 0.7712, 0.1896], ["Co", "4c", 0.1345, 0.4699, 0.6512], ["Co", "4c", 0.1706, 0.7544, 0.9508], ["Co", "4c", 0.2131, 0.2742, 0.4072], ["B", "4c", 0.0301, 0.5103, 0.3237], ["P", "4c", 0.2127, 0.9804, 0.7502]]}}, "notes_on_the_results": {"notes": ["The formation energy is relative to ferromagnetic fcc Co (lower in r²SCAN than its usual form), α-rhombohedral B and black P (measured enthalpies usually start from red P or else from white P, which lies higher).", "The Co₂P in the mixture lies 50 meV per atom below a measured form, which is in space group Pnma (COD 9009202)."]}, "run_times": {"relaxation_and_ground_state": ["The learned potential PET-OMat, first guess at the structure, which DFT may not use (16 atoms): 9 s on 4 vCPUs (AMD EPYC).", "r²SCAN single point (16 atoms, 72 k-points, spin-polarised): 44 s on 4 vCPUs (Intel Xeon).", "r²SCAN single point, 51 runs: from 16 s to 3.6 min (both of those: 16 atoms, 300 k-points, spin-polarised, light settings) on 16 vCPUs, summing to 53 min.", "r²SCAN relaxation, 5 runs (spin-polarised): from 42 s (16 atoms, 270 k-points, 7 steps) to 4.7 min (16 atoms, 600 k-points, 4 steps) on 16 vCPUs, summing to 14 min.", "r²SCAN single point, 2 runs (16 atoms, 300 k-points, spin-polarised, light settings): 3.5 to 8.0 min each on 16 vCPUs (AMD EPYC).", "r²SCAN relaxation, with its SCF unconverged (16 atoms, 270 k-points, spin-polarised): 4.2 min on 16 vCPUs (AMD EPYC).", "r²SCAN relaxation (16 atoms, 270 k-points, spin-polarised, 7 steps): 49 min on 32 vCPUs (Intel Xeon).", "r²SCAN single point with band energies, 2 runs (16 atoms, 576 k-points, bands at 174 k-points, spin-polarised): 1.7 to 2.6 min each on 16 vCPUs (Intel Xeon).", "Together these used 49 vCPU-hours."]}}